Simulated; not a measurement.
{"formula": "KNaAg2Se2", "space_group": "P-3m1", "property": "relaxed structure and formation energy", "method": {"name": "r²SCAN+rVV10", "program": "dft"}, "notes": ["A learned potential took the relaxation's first steps, and DFT finished it. No distortion of lower symmetry was looked for, except any that an order of spins or orbitals brings, so the crystal may be unstable against one.", "The hull is built from a list of measured and predicted phases of these elements, in the same method. Most of those were relaxed by a learned potential and then loosely by DFT, which in a few left the potential's cell as it was.", "In our tests the cohesive energies of 22 transition metals missed by 0.4 eV per atom on average, and a compound carries its elements' errors in proportion.", "The formation energy is relative to bcc K, bcc Na, fcc Ag and trigonal Se.", "Our list of phases has no other structure of this formula, so none was compared.", "r²SCAN+rVV10 puts Cu's and Ag's filled d levels too high, so such a compound's gap is typically 0.6 to 1.1 eV too narrow, and can close."], "caution": "Some of these results are doubtful; see the notes after them.", "structure": {"cell": {"a": 4.524, "c": 8.032}, "sites": [["K", "1a", 0, 0, 0], ["Na", "1b", 0, 0, 0.5], ["Ag", "2d", "1/3", "2/3", 0.2993], ["Se", "2d", "1/3", "2/3", 0.727]], "relaxed_in": "r²SCAN+rVV10", "before_relaxation": {"source": "a calculated one from the Alexandria database", "space_group": "P-3m1", "cell": {"a": 4.557, "c": 8.547}, "sites": [["K", "1a", 0, 0, 0], ["Na", "1b", 0, 0, 0.5], ["Ag", "2d", "1/3", "2/3", 0.2912], ["Se", "2d", "1/3", "2/3", 0.7281]]}}, "values": {"formation_energy_eV_per_atom": -0.749, "energy_above_hull_meV_per_atom": 23, "cohesive_energy_eV_per_atom": 3.05, "band_gap_eV": 0.49, "gap_is_direct": true, "least_direct_gap_eV": 0.49, "density_g_per_cm3": 5.08, "volume_Å3_per_atom": 23.73, "magnetic_order": "none", "dimensions_of_bonding": 3, "is_polar": false, "nearest_neighbours_Å": {"Ag–Se": 2.62, "Na–Ag": 3.07, "K–Se": 3.41}, "neighbours": {"K": "6 Se at 3.41 Å [KSe₆ octahedron, angles 83 to 97°]", "Na": "6 Ag at 3.07 Å and 6 Se at 3.19 Å [NaSe₆ octahedron]", "Ag": "4 Se (3 at 2.62 and 1 at 3.44 Å) and 3 Na at 3.07 Å [AgSe₄, with angles of 95 and 119°]", "Se": "4 Ag (3 at 2.62 and 1 at 3.44 Å), 3 Na at 3.19 Å and 3 K at 3.41 Å"}, "shortest_distances_of_other_pairs_Å": {"K–Ag": 3.55}, "lowest_mixture_of_other_formulas": [{"formula": "K2Ag4Se3", "space_group": "C2/m", "share_of_atoms": 0.75, "formation_energy_eV_per_atom": -0.612, "structure_is_from": "the Materials Project"}, {"formula": "Na2Se", "space_group": "Fm-3m", "share_of_atoms": 0.25, "formation_energy_eV_per_atom": -1.253, "structure_is_from": "the Materials Project"}], "energy_above_that_mixture_meV_per_atom": 23}, "notes_on_the_results": {"notes": ["With a gap as narrow as this crystal's, r²SCAN+rVV10 can put the wrong valley lowest, as it does in Ge.", "Through its 6 Se, Na shares faces with 6 Ag, edges with 6 Na, and corners with 6 Ag. Through its 4 Se, Ag shares faces with 3 Na, edges with 3 Ag, and corners with 3 Na and 6 Ag (Ag–Se–Ag 119°). That count leaves out K.", "No moments survive from a start with parallel spins.", "The band gap is direct, at Γ."], "on_the_method": {"known_error": "On compounds with a large volume per atom in our tests, it missed measured formation enthalpies by 0.06 eV per atom and volumes by 1.7% on average. Its competing phases and elements may have used any of our builds. Put on one zero, their energies agreed within 0.13 meV per atom in nine of ten, but about one magnetic run in fifty ended in another state."}}, "run_times": {"relaxation_and_ground_state": ["The learned potential PET-MAD, first guess at the structure, which DFT may not use (6 atoms): 11 s on 4 vCPUs (Intel Xeon).", "r²SCAN+rVV10 single point, 3 runs (6 atoms): from 8 s (75 k-points, spin-polarised) to 16 s (320 k-points) on 4 vCPUs (Intel Xeon), summing to 32 s.", "r²SCAN+rVV10 relaxation (6 atoms, 196 k-points, 7 steps): 21 s on 4 vCPUs (Intel Xeon).", "r²SCAN+rVV10 single point with band energies, 2 runs (6 atoms, 196 k-points): 5 s (bands at 13 k-points) and 11 s (bands at 117 k-points) on 4 vCPUs (Intel Xeon).", "Together these used 5.3 vCPU-minutes."]}}